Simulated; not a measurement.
{"formula": "InCr4S8", "space_group": "F-43m", "property": "electric field gradients and quadrupole couplings", "method": {"name": "r²SCAN", "program": "dft", "known_error": "In our tests on 74 crystals, none a known magnet or with a U, 83 quadrupole couplings lay typically 10% from the measured ones, but small ones can be far off, and in four salts with nearly degenerate d orbitals Fe's Mössbauer splittings were mostly 1.6 to 3 times too large."}, "notes": ["The gradients are for atoms at rest. Vzz is the tensor's principal value of largest size. A coupling is the size of eQVzz/h, for the isotope's tabulated quadrupole moment Q (Stone, IAEA, INDC(NDS)-0833, 2021). A site's number counts its element's sites in the structure's order.", "Spin–orbit coupling is left out, which can move the gradients at and beside In. In our tests it moved some heavy elements' by next to nothing, and Bi's in Bi₂Se₃ by over half.", "The gradients are those of the magnetic state, whose order, uneven filling of the orbitals or slight distortion can give a site a gradient or an asymmetry that the structure's symmetry forbids. Where it makes a site's atoms differ, the largest is given. An NQR line leaves out the hyperfine field of that order, which would split it.", "The remaining notes are on the crystal's structure and ground state.", "Without a U, r²SCAN can turn an insulating sulfide or selenide with moments into a metal, as r²SCAN did GaV₄S₈ in our tests, though most such metals had no gap in HSE06 either.", "r²SCAN can give a metal moments that are too large, or that the real one lacks, and can choose the wrong order."], "caution": "Some of these results are doubtful; see the notes after them.", "values": {"sites": {"In": {"Vzz_1e21_V_per_m2": 0.0}, "Cr": {"Vzz_1e21_V_per_m2": -0.54, "asymmetry": 0.0, "isotope": "53Cr", "quadrupole_coupling_size_MHz": 1.95, "highest_NQR_line_MHz": 0.976}, "S1": {"Vzz_1e21_V_per_m2": 5.79, "asymmetry": 0.0, "Vzz_axis": "along ⟨111⟩ (towards a neighbouring In)", "isotope": "33S", "quadrupole_coupling_size_MHz": 9.71, "highest_NQR_line_MHz": 4.86}, "S2": {"Vzz_1e21_V_per_m2": -3.24, "asymmetry": 0.0, "Vzz_axis": "along ⟨111⟩", "isotope": "33S", "quadrupole_coupling_size_MHz": 5.44, "highest_NQR_line_MHz": 2.72}}}, "structure": {"cell": {"a": 10.071}, "sites": [["In", "4a", 0, 0, 0], ["Cr", "16e", 0.3827, 0.3827, 0.3827], ["S", "16e", 0.1397, 0.1397, 0.1397], ["S", "16e", 0.6165, 0.6165, 0.6165]], "relaxed_in": "r²SCAN", "starting_structure": "a calculated one, made by putting other elements into a structure from the Materials Project or the Crystallography Open Database and relaxing it with the learned potential PET-OMat"}, "ground_state": {"method": "r²SCAN", "program": "dft", "energy_above_hull_meV_per_atom": 20, "magnetic_order": "ferromagnetic"}, "notes_on_the_results": {"notes": ["By Löwdin's projections, S1's p orbital along the axis of Vzz holds 1.46 electrons, and the two across it 1.62 each on average; S2's p orbital along the axis of Vzz holds 1.59 electrons, and the two across it 1.50 each on average. These counts move charge from anions to cations, so they compare only between sites with like neighbours, and to about 0.03 electron. In our tests an imbalance of under 0.2 electron followed the gradient poorly.", "At Cr, a coarser mesh of k-points may change the gradient by up to a quarter, or by 0.04 × 10²¹ V/m² where it is small.", "The remaining notes are on the crystal's structure and ground state.", "The ground state's Fermi level lies less than 0.1 eV below a gap of about 0.8 eV, with 1 hole between them for every 13 atoms."]}, "run_times": {"this_property": ["r²SCAN single point with electric field gradients (13 atoms, 9×9×9 k-mesh, spin-polarised): 26 s on 16 vCPUs (AMD EPYC).", "r²SCAN single point with electric field gradients (13 atoms, 7×7×7 k-mesh, spin-polarised): 54 s on 4 vCPUs (AMD EPYC).", "r²SCAN single point (13 atoms, 8×8×8 k-mesh, spin-polarised): 34 s on 16 vCPUs (AMD EPYC).", "Together these used 20 vCPU-minutes."]}}